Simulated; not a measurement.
{"material": "amorphous SiO₂/largely crystalline HfO₂ with an oxide layer of Tm, at 10.9×10¹⁴ cations/cm²", "family": "thinner and thicker dipole layers between amorphous silica and largely crystalline hafnia", "design": {"dopant": "Tm", "codopant": null, "share": 50, "cations": 12}, "added_cations_1e14_per_cm2": {"Tm": 10.88}, "method": "Learned potentials made this structure. NEP89 quenched the two films, and PET-MAD relaxed them, and then, with every mass set to 25 u, melted the middle of the stack at 5000 K, held it at 3200 K for 4.5 ps, cooled it to 1400 K in 9 ps and then to 100 K, and relaxed it. r²SCAN in our DFT code at 500 eV (PAW, Γ point, dipole correction) then relaxed it for up to 12 steps, towards 0.12 eV/Å. Atoms tagged 0 stayed where the potentials put them, and those tagged 2 moved as one body. The undoped stacks' and crystalline oxides' values were calculated beforehand in our DFT code, with the same PAW files. A threshold shift is the vacuum step of a blank, which is the same stack with a layer of HfO₂, less this stack's. The learned potential is poor for open 4f shells, so it melted Lu in place of Tm, and only the DFT relaxation tells the two apart. There Tm is trivalent, with its 4f electrons held in the core, so their levels are left out of the gap. The blank's layer has as many cations as this one. What HSE06 adds to the blank is taken from a blank with eight. No cell was tested for whether bonds still join the silica to the hafnia.", "check_against_measurements": "At this dose the method failed its check. With La, Al and Y, mean shifts from the blank were 0.37 V off, where predicting no shift gives 0.29, though the three came out in the measured order. From the stack with no layer, which wasn't the check's zero, they were 0.20 V off. The measured values were interpolated or scaled from other doses, and the other elements and quantities are unchecked at this one. No measured shift was compared for Tm.", "limits": "There is no silicon channel, gate metal or fixed charge, and the layer was put at the interface by hand. The potentials have no explicit long-range electrostatics. PET-MAD's energies favour large dipoles more than r²SCAN's do, so it probably exaggerates differences between layers. The slab's free faces can set its gap. The melt's height is fixed by an assumed volume for each oxide, which the added thickness mostly repeats.", "note": "This is one small glass. Its step scatters from glass to glass by 0.6 to 1.2 V, depending on the layer, so only the mean of many is a prediction. A state's shares are as our DFT code divides it among the atoms, and another division would give other shares.", "caution": "Some of these results are doubtful; see the notes after them.", "zero_of_the_shifts": "The blank only adds HfO₂ to HfO₂, which should shift nothing, yet its vacuum step lies 0.41 ± 0.05 V from that of the stack with no layer, for an unknown cause. So the zero of these shifts is unsure by about that much, and those from the blank were mostly more negative than the measured ones. This layer's mean shift is negative from the blank and positive from the stack with no layer, so the calculation doesn't show which way it moves a threshold.", "threshold_shift_of_all_cells_V": {"mean": -0.392, "standard_error": 0.08, "cells": 128, "mean_from_the_stack_with_no_layer": 0.018}, "r2SCAN": {"vacuum_step_hafnia_less_silica_eV": 1.007, "slab_gap_eV": 3.169, "highest_filled_state_shares": {"O": 0.95, "Si": 0.0, "Hf": 0.05, "Tm": 0.0}, "lowest_empty_state_shares": {"O": 0.72, "Si": 0.25, "Hf": 0.01, "Tm": 0.03}, "threshold_shift_V": -2.762, "largest_force_left_eV_per_angstrom": 0.614, "dopants": {"Tm": {"effective_coordination_number": 5.11, "oxygen_bond_angstrom": 2.208, "share_of_its_oxygens_on_Si": 0.47, "share_of_its_oxygens_on_Hf": 0.6}}, "Si_O_Si_bridges": 39, "oxygens_on_one_Si": 18, "O_O_bonds": 0}, "structure_from_the_learned_potentials": {"cell_angstrom": [10.5, 10.5, 30.0], "elements": "O O O O O O O O O Si O O Si Si O Si Si Si O O O O O O O Si O O O O O Si O O O O O O O O O O Si Si Si O Si O O O Si O O O Si Si O O Si Si Si O Si O Si Si O O Si O Si Si O Hf O O Hf Hf Hf O O Hf Hf O O O O Hf O O O O Hf Hf Hf Hf Hf O O O O Hf Hf O O O Hf O Hf O O O Hf Hf O O Hf O O Hf O Hf O O O Hf Hf O O O O O O Hf O O O O O O O O O O Tm O Tm O O O O O O Tm O Tm Tm O Tm O Tm Tm O Tm Tm O Tm Tm O O O O O O", "tags": "011011101101010001010010001001110010000111001101111111010001000001001111211122121221111211221111112221122222122211212222221212211111221222121111111111111111111111111111111111", "positions_angstrom": [[2.528, 2.356, 7.64], [2.185, 5.817, 16.606], [1.553, 2.234, 9.956], [9.384, 2.866, 5.367], [2.19, 7.351, 13.484], [0.722, 9.356, 12.622], [10.156, 0.781, 14.312], [5.701, 1.542, 8.025], [4.443, 1.783, 10.207], [2.294, 8.568, 9.436], [9.777, 0.232, 5.636], [9.597, 8.097, 10.052], [1.121, 2.605, 8.414], [1.307, 6.22, 17.932], [4.651, 5.591, 5.097], [5.046, 5.304, 8.251], [5.757, 1.38, 6.412], [9.988, 9.585, 9.576], [10.267, 6.33, 7.452], [3.638, 4.299, 13.946], [6.161, 8.542, 7.754], [0.676, 4.146, 8.257], [7.162, 7.178, 14.135], [8.3, 8.687, 6.085], [2.06, 7.514, 8.238], [2.782, 2.344, 6.021], [3.152, 3.813, 11.336], [6.246, 7.569, 5.312], [6.214, 5.723, 7.219], [9.25, 0.209, 10.473], [1.127, 9.727, 9.509], [9.395, 6.686, 10.775], [2.756, 3.814, 5.333], [6.211, 10.37, 5.938], [7.131, 2.001, 10.11], [10.495, 1.789, 7.572], [9.468, 9.701, 8.091], [2.093, 6.323, 5.928], [4.251, 1.66, 5.799], [3.802, 9.133, 9.162], [0.083, 6.728, 11.982], [4.356, 7.204, 15.141], [6.706, 8.83, 6.258], [8.045, 3.649, 5.953], [2.979, 2.309, 10.827], [9.188, 2.228, 11.937], [3.29, 5.213, 5.916], [8.801, 4.634, 14.985], [1.249, 10.1, 16.888], [4.879, 6.67, 9.14], [4.292, 4.376, 12.434], [5.525, 3.999, 9.126], [5.258, 0.862, 13.759], [8.076, 6.543, 11.668], [1.117, 7.121, 6.966], [8.181, 1.297, 11.147], [1.428, 1.684, 5.372], [7.371, 4.934, 5.125], [9.78, 4.975, 8.218], [1.302, 7.898, 12.237], [6.162, 5.963, 5.614], [6.855, 2.518, 5.977], [9.676, 9.382, 6.52], [8.59, 4.231, 7.393], [10.389, 1.69, 5.94], [5.252, 8.279, 9.11], [3.717, 4.89, 7.446], [0.492, 8.458, 6.275], [6.891, 0.77, 13.792], [9.42, 5.443, 9.732], [5.742, 2.41, 9.372], [3.505, 8.141, 14.175], [3.469, 8.984, 24.903], [7.458, 0.713, 17.044], [10.457, 0.021, 21.305], [7.482, 2.159, 14.342], [1.72, 2.583, 24.473], [1.721, 7.832, 24.47], [7.802, 8.326, 15.686], [6.972, 6.543, 24.839], [3.963, 0.975, 18.605], [3.469, 5.168, 23.372], [5.22, 7.831, 24.471], [8.583, 9.036, 19.401], [0.682, 3.144, 13.702], [10.124, 0.789, 18.896], [6.923, 5.057, 21.183], [10.474, 10.418, 23.372], [3.499, 5.054, 21.235], [9.016, 2.565, 20.413], [10.468, 3.734, 24.896], [5.219, 9.298, 23.083], [10.441, 9.359, 18.258], [5.304, 0.783, 20.348], [5.15, 4.84, 20.212], [8.718, 4.443, 20.666], [9.562, 2.681, 14.894], [9.627, 7.801, 14.878], [10.471, 6.544, 24.839], [3.472, 1.294, 24.845], [1.721, 4.047, 23.081], [6.801, 8.254, 18.789], [1.779, 4.651, 20.263], [8.723, 9.302, 23.079], [1.722, 1.321, 22.891], [8.724, 6.573, 22.885], [8.72, 2.581, 24.466], [10.471, 8.985, 24.897], [8.683, 0.593, 20.487], [6.968, 3.732, 24.892], [5.217, 1.319, 22.885], [6.972, 1.292, 24.836], [1.644, 0.771, 20.602], [4.542, 2.743, 17.78], [5.22, 6.57, 22.887], [1.557, 2.667, 19.916], [5.219, 2.582, 24.466], [8.72, 4.05, 23.078], [8.726, 1.322, 22.883], [10.47, 5.167, 23.371], [1.723, 6.569, 22.888], [6.971, 10.416, 23.37], [0.731, 4.785, 18.485], [3.47, 3.735, 24.898], [7.434, 6.935, 17.158], [6.969, 5.167, 23.371], [3.47, 10.417, 23.376], [0.053, 5.067, 21.18], [8.508, 2.465, 16.824], [2.81, 9.431, 14.896], [5.434, 2.846, 19.833], [5.651, 4.332, 16.577], [1.723, 9.296, 23.079], [8.722, 7.834, 24.467], [6.937, 0.144, 21.321], [3.47, 6.542, 24.843], [10.471, 1.293, 24.842], [5.218, 4.048, 23.076], [5.49, 6.571, 19.145], [6.971, 8.983, 24.896], [7.138, 0.892, 18.96], [3.692, 8.281, 17.756], [4.724, 5.843, 12.006], [9.108, 9.732, 16.68], [0.487, 9.48, 14.996], [3.818, 4.472, 18.605], [6.053, 7.306, 12.25], [8.577, 4.567, 18.724], [5.892, 8.75, 10.529], [5.493, 3.324, 12.585], [0.268, 7.413, 17.735], [3.385, 2.608, 16.14], [7.168, 0.441, 12.169], [4.718, 0.023, 11.886], [7.347, 10.092, 14.764], [3.409, 8.347, 19.82], [0.541, 1.292, 12.486], [3.488, 0.101, 21.165], [3.331, 10.138, 16.908], [5.372, 9.268, 19.762], [4.299, 6.296, 17.071], [7.7, 4.807, 16.832], [0.433, 3.001, 16.326], [5.239, 2.926, 14.716], [2.009, 3.97, 15.275], [2.765, 1.139, 11.933], [10.15, 2.844, 18.273], [8.995, 6.241, 13.668], [1.694, 9.57, 19.474], [6.503, 9.311, 17.142], [2.213, 6.536, 19.304], [5.765, 1.595, 16.541], [2.209, 7.864, 10.885], [4.452, 8.702, 12.93]]}, "structure_after_r2SCAN": {"cell_angstrom": [10.5, 10.5, 30.0], "elements": "O O O O O O O O O Si O O Si Si O Si Si Si O O O O O O O Si O O O O O Si O O O O O O O O O O Si Si Si O Si O O O Si O O O Si Si O O Si Si Si O Si O Si Si O O Si O Si Si O Hf O O Hf Hf Hf O O Hf Hf O O O O Hf O O O O Hf Hf Hf Hf Hf O O O O Hf Hf O O O Hf O Hf O O O Hf Hf O O Hf O O Hf O Hf O O O Hf Hf O O O O O O Hf O O O O O O O O O O Tm O Tm O O O O O O Tm O Tm Tm O Tm O Tm Tm O Tm Tm O Tm Tm O O O O O O", "tags": "011011101101010001010010001001110010000111001101111111010001000001001111211122121221111211221111112221122222122211212222221212211111221222121111111111111111111111111111111111", "positions_angstrom": [[2.528, 2.356, 7.64], [2.096, 5.432, 16.41], [1.538, 2.212, 9.938], [9.384, 2.866, 5.367], [2.024, 7.033, 13.398], [0.652, 9.058, 12.447], [10.083, 0.29, 14.054], [5.701, 1.542, 8.025], [4.428, 1.729, 10.164], [2.287, 8.498, 9.476], [9.777, 0.232, 5.636], [9.462, 8.094, 10.058], [1.121, 2.605, 8.414], [1.169, 5.824, 17.709], [4.651, 5.591, 5.097], [5.046, 5.304, 8.251], [5.757, 1.38, 6.412], [9.963, 9.552, 9.593], [10.267, 6.33, 7.452], [3.651, 3.915, 14.057], [6.161, 8.542, 7.754], [0.676, 4.146, 8.257], [7.131, 6.344, 14.239], [8.3, 8.687, 6.085], [2.06, 7.514, 8.238], [2.782, 2.344, 6.021], [3.17, 3.616, 11.468], [6.246, 7.569, 5.312], [6.214, 5.723, 7.219], [9.329, 0.267, 10.488], [1.109, 9.644, 9.563], [9.245, 6.656, 10.74], [2.756, 3.814, 5.333], [6.211, 10.37, 5.938], [7.145, 2.015, 10.094], [10.495, 1.789, 7.572], [9.468, 9.701, 8.091], [2.093, 6.323, 5.928], [4.251, 1.66, 5.799], [3.803, 9.099, 9.271], [0.002, 6.481, 11.825], [4.301, 6.913, 14.868], [6.706, 8.83, 6.258], [8.045, 3.649, 5.953], [2.962, 2.177, 10.83], [9.009, 2.102, 12.146], [3.29, 5.213, 5.916], [8.818, 4.034, 14.788], [1.056, 9.698, 16.698], [4.846, 6.648, 9.133], [4.341, 4.102, 12.574], [5.517, 3.99, 9.117], [5.171, 0.35, 13.599], [7.961, 6.464, 11.66], [1.117, 7.121, 6.966], [8.094, 1.244, 11.18], [1.428, 1.684, 5.372], [7.371, 4.934, 5.125], [9.78, 4.975, 8.218], [1.222, 7.6, 12.11], [6.162, 5.963, 5.614], [6.855, 2.518, 5.977], [9.676, 9.382, 6.52], [8.59, 4.231, 7.393], [10.389, 1.69, 5.94], [5.277, 8.227, 9.138], [3.717, 4.89, 7.446], [0.492, 8.458, 6.275], [6.764, -0.007, 13.596], [9.29, 5.427, 9.678], [5.728, 2.4, 9.384], [3.36, 7.859, 14.0], [3.292, 8.449, 24.68], [7.396, 0.364, 16.978], [10.307, -0.408, 21.047], [7.484, 1.051, 14.568], [1.543, 2.049, 24.25], [1.544, 7.298, 24.247], [7.734, 7.809, 15.538], [6.795, 6.008, 24.616], [3.687, 0.616, 18.57], [3.292, 4.634, 23.149], [5.043, 7.297, 24.248], [8.389, 8.594, 19.126], [0.69, 2.659, 13.629], [9.743, 0.353, 18.592], [6.728, 4.598, 20.98], [10.296, 9.884, 23.149], [3.301, 4.591, 21.024], [8.836, 2.174, 20.232], [10.291, 3.199, 24.673], [5.042, 8.764, 22.86], [10.278, 8.953, 18.054], [5.133, 0.366, 20.246], [4.964, 4.468, 20.029], [8.536, 4.061, 20.457], [9.497, 2.093, 14.786], [9.552, 7.272, 14.702], [10.294, 6.01, 24.616], [3.294, 0.759, 24.622], [1.544, 3.513, 22.858], [6.606, 7.884, 18.559], [1.602, 4.233, 20.033], [8.545, 8.768, 22.856], [1.545, 0.786, 22.668], [8.546, 6.039, 22.662], [8.543, 2.047, 24.242], [10.294, 8.451, 24.674], [8.507, 0.203, 20.324], [6.79, 3.197, 24.669], [5.04, 0.785, 22.662], [6.794, 0.758, 24.613], [1.534, 0.346, 20.427], [4.413, 2.303, 17.713], [5.043, 6.036, 22.664], [1.338, 2.236, 19.732], [5.041, 2.047, 24.243], [8.542, 3.516, 22.855], [8.549, 0.788, 22.66], [10.292, 4.633, 23.148], [1.546, 6.035, 22.664], [6.793, 9.881, 23.147], [0.602, 4.367, 18.211], [3.293, 3.2, 24.675], [7.147, 6.493, 17.029], [6.792, 4.633, 23.147], [3.293, 9.882, 23.153], [-0.109, 4.61, 20.956], [8.347, 2.154, 16.7], [2.686, 9.108, 14.774], [5.236, 2.442, 19.716], [5.569, 3.808, 16.445], [1.546, 8.762, 22.856], [8.544, 7.3, 24.244], [6.774, -0.382, 21.112], [3.293, 6.008, 24.619], [10.293, 0.758, 24.619], [5.041, 3.514, 22.853], [5.227, 6.246, 19.014], [6.794, 8.449, 24.673], [6.931, 0.545, 18.853], [3.561, 7.895, 17.501], [4.788, 5.563, 12.164], [8.957, 9.341, 16.336], [0.356, 9.022, 14.816], [3.698, 4.093, 18.382], [6.02, 7.117, 12.55], [8.407, 4.194, 18.528], [5.921, 8.658, 10.535], [5.534, 3.015, 12.669], [0.105, 6.998, 17.475], [3.275, 2.018, 16.039], [7.062, 0.222, 11.954], [4.604, -0.322, 11.633], [7.016, 8.917, 13.881], [3.265, 7.932, 19.588], [0.463, 0.937, 12.3], [3.316, -0.442, 20.993], [3.128, 9.846, 16.784], [5.178, 8.938, 19.477], [4.208, 5.913, 16.836], [7.612, 4.395, 16.557], [0.353, 2.316, 16.208], [5.137, 2.324, 14.702], [1.905, 3.435, 15.246], [2.703, 0.882, 11.771], [9.978, 2.451, 18.137], [8.958, 5.679, 13.519], [1.517, 9.181, 19.229], [6.477, 8.947, 16.856], [2.035, 6.137, 19.092], [5.602, 1.068, 16.524], [2.169, 7.602, 10.797], [4.207, 8.415, 12.712]]}, "notes_on_the_results": {"known_limit": "Where our DFT code holds a lanthanide's 4f shell in the core, it uses pslibrary's PAW files with an added f projector. That projector was set by agreement with VASP, so a repeat in VASP isn't wholly independent. "}, "run_times": ["melt and quench of 2 cells with the learned potential PET-MAD, 64 runs (174 atoms): 3,238 to 5,021 s each on 4 vCPUs (AMD EPYC).", "r²SCAN relaxation in our DFT code, 128 runs (174 atoms): 156 to 1,093 s each on 16 vCPUs (AMD EPYC, Intel Xeon).", "HSE06 single point in our DFT code, 4 runs (174 atoms): 609 to 1,750 s each on 16 vCPUs (AMD EPYC, Intel Xeon)."]}